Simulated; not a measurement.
{"property": "capture of carriers at a defect's level", "host": "β-Ga₂O₃", "formula": "Ga2O3", "space_group": "C2/m", "defect": "Be on a site of Ga next to Hf on a site of Ga", "symbol": "Be_Ga–Hf_Ga", "level": "(+1/0)", "lies_on": "site 1 of Ga's 2 kinds (4 O at a mean 1.84 Å in the crystal) and site 2 of Ga's 2 kinds (6 O at a mean 2.00 Å in the crystal)", "method": "Every value is calculated by DFT, and not measured, in our plane-wave PAW DFT code. Each is under its method's name: the screened hybrid HSE06; DD-r²SCAN, which is r²SCAN with a share of 1/ε∞ = 0.265 of unscreened exact exchange; the middle-range hybrid HISS; or plain r²SCAN, whose gap is too narrow. The cell has 170 sites, on r²SCAN's lattice, with one mean-value k-point and smooth cutoffs centred on 510 eV (HSE06 and HISS) and 540 eV (DD-r²SCAN and r²SCAN). Each charge's start came from a search of many sites, shapes and spins in r²SCAN and HSE06, on an earlier build. HSE06 relaxed those starts. To find two states that a downhill path joins, one charge's structure is then given the other charge and relaxed. Each method relaxed both states at those spins, and followed each along the line through the minima, with closed shells kept unpolarised. Lower electronic states were searched for at both minima's structures, and not at the other points. The points take a looser SCF tolerance than the default, which moved a test's energy by under 0.2 meV. Where the carrier leaves its orbital on the defect, the difference of the two curves is extended as a straight line. Levels have Kumagai and Oba's correction (Phys. Rev. B 89, 195205), and count from that method's own band edges. The ions beyond the cell are added, as a second vibration that a point charge displaces, to the relaxation energies, Huang–Rhys factors, light, barriers and cross-sections. Cross-sections follow Alkauskas, Yan and Van de Walle (Phys. Rev. B 90, 075202), on each method's anharmonic curves. All take HSE06's electron–phonon coupling with the bands within 26 meV of the edge, uncorrected for the cell's charge, and a point charge's Sommerfeld factor at HSE06's harmonic mean mass. That analysis is by our own code. There is no spin–orbit coupling, dispersion term, vibrational entropy or narrowing of the gap by vibrations.", "lab_check": {"result": "This kind missed most of the marks that were set before it was compared with measurements. Only its levels passed. The figures are HSE06's, mostly for Si, Ge and GaN, and no gate oxide or silicon nitride was checked.", "levels": "Passed in HSE06 and DD-r²SCAN, and missed in the other two. 55 of 57 were found, and missed by 0.13 eV on average (10% of the gap), and by up to 0.67. DD-r²SCAN's missed by 0.13, HISS's by 0.18 and r²SCAN's by 0.28. Differences within a host missed by 0.14 eV, which is 90% of their mean size, though those over 0.2 eV had the right sign in 93% of pairs. The only three in oxides (Ga₂O₃ and ZnO) were all about 0.4 eV too shallow (34 to 71% of their depth). HSE06's gaps of GaN and AlN are 8% too narrow, and the other hybrids' 5 to 16% too wide. Oxides' gaps may be further off.", "relaxation_energies": "Missed. 20 were too large by 0.17 eV on average (53% of the measured mean), as an offset and not a factor, and the other hybrids' were larger still. In GaN about 0.07 eV of that comes from how the measured ones are defined. Changes within a host were good to 28%, and those over 0.1 eV had the right sign in 96% of pairs. Ten phonon energies were 37% too low, largely as they leave out the ions beyond the cell.", "light": "Missed. All 16 energies were too low, by 0.45 eV on average (17%; DD-r²SCAN's missed by 12% and HISS's by 11%) and by up to 1.3 in ZnO, though changes over 0.2 eV within a host all had the right sign. Ten widths in GaN were within 11% on average, but their order was unreliable.", "cross_sections": "Missed badly. 30 of 44 got a value. The 16 that release under three times their relaxation energy were off by a median factor of 10, and by up to 10⁵. The other 14 were off by a median factor of about 6,000, and by up to 10¹⁰ or more, nearly all too low, as were all 7 at attractive centres.", "barriers": "Missed. The cross-sections' own had a value for only 11, which missed by 0.02 eV on average, or as much as their size. Of the 16 classical barriers on the curves, 8 were under 0.1 eV, and the rest were 0.12 to 2.3 eV. So a high barrier or a small cross-section here doesn't show that the real capture is slow."}, "known_error": "A random sample, of 69 levels of 25 defects, was repeated in HSE06 in a cell about twice as large, at one k-point. In gaps over 2 eV the levels moved by 0.3% of the gap on average, the relaxation energies by 1.5% of their mean and the barriers by 5% of theirs. In narrower gaps those were 1.3%, 7% and 27%, the last mostly in a few cases. Cross-sections typically moved under twofold, but at worst by over 10⁵ (in Ge). By the later, fuller set of those repeats, about one in nine distances between the minima, and one in seven Huang–Rhys factors, moved by 10% or more. Searching 26 crossings in all coordinates changed their barriers by about 20% of their mean, and lowered 5 by over 0.1 eV. In a small cell, VASP's HSE06 repeated 172 sums of the two relaxation energies to 0.3% of their mean in the wider gaps, and to 0.5% in the narrower. In one more it ended in another electronic state, and was 55% higher. A barrier that rests on an extended curve is rough. Searching 61 defects again, with three times the random moves, found a lower state at 7 of their 183 stable charges (4%).", "definitions": "Q is the mass-weighted distance along the straight line from the higher charge's minimum (x = 0) to the lower's (x = 1). A charge's relaxation energy is its energy at the other's structure above its own minimum. Its phonon energy is from the cell's curvature along Q about that minimum, and its Huang–Rhys factor counts the phonons in its relaxation. A barrier on the curves is the least classical energy at which the two states meet, with the carrier at its band's edge. Tunnelling or a crossing off the line can make a real activation energy far lower, and a repulsive centre's field adds to it. Marcus's is (released − λ)²/4λ, for the mean relaxation energy λ, where the two are within twofold. A capture is inverted if it releases more than the final charge's relaxation energy. Light's energies are vertical ones, between the level and that band's edge. They're given where they lie in the gap and both charges keep the carrier on the defect, and don't show that it glows. A width is at half height, for a Gaussian. It takes one vibration along the line for all those in the cell, and so is narrower than they would give wherever soft and stiff ones both take part. A cross-section is for direct capture by many phonons alone, into one final structure, and is the coefficient over √(3kT/m), with the density-of-states mass. It leaves out capture through excited or hydrogen-like states, other vibrations, Auger capture and light, so a real one can be far larger. The carrier is taken to be in its band, though many oxides trap holes by themselves. A host's atom between the sites, with an empty site beside it, has sometimes just swung aside by about 1 Å, with its bonds whole. A small v is a vacancy.", "notes_with_values_in_HSE06_unless_they_name_another_method": ["In this host HSE06 traps a hole with no defect, about 0.24 eV from its band's edge. So a defect binds one only by as much as its level is deeper than that.", "Some of these results are doubtful; see the notes after them."], "band_gap_eV": {"HSE06": 4.21, "DD-r²SCAN": 5.54, "HISS": 5.39, "r²SCAN": 3.02}, "level_above_valence_band_eV": {"HSE06": 0.87, "DD-r²SCAN": 1.67, "HISS": 1.51, "r²SCAN": 0.08}, "distance_between_the_minima_u½Å": {"HSE06": 2.61, "DD-r²SCAN": 2.82, "HISS": 2.86, "r²SCAN": 2.15}, "longest_move_of_an_atom_Å": {"HSE06": 0.32, "DD-r²SCAN": 0.51, "HISS": 0.49, "r²SCAN": 0.25}, "part_of_each_relaxation_energy_from_ions_beyond_the_cell_eV": 0.3, "states": [{"charge": 1, "net_spin_μB": 1, "structure_in_HSE06": "One Be lies on a 4-fold site of Ga, with 4 O at 1.60 to 1.88 Å. One Hf lies on a 6-fold site of Ga, with 6 O at 2.02 to 2.14 Å. Those two atoms are 3.28 Å apart.", "relaxation_is_a_rough_one_from_an_extended_curve_in": "HSE06 and r²SCAN", "relaxation_energy_eV": {"HSE06": 1.31, "DD-r²SCAN": 1.66, "HISS": 1.84, "r²SCAN": 0.71}, "phonon_energy_meV": {"HSE06": 39, "DD-r²SCAN": 49, "HISS": 48, "r²SCAN": 31}, "Huang_Rhys_factor": {"HSE06": 30.0, "DD-r²SCAN": 32.0, "HISS": 36.0, "r²SCAN": 17.0}}, {"charge": 0, "net_spin_μB": 0, "structure_in_HSE06": "One Be lies on a 4-fold site of Ga, with 4 O at 1.62 to 1.96 Å. One Hf lies on a 6-fold site of Ga, with 6 O at 2.03 to 2.13 Å. Those two atoms are 3.50 Å apart.", "relaxation_energy_eV": {"HSE06": 1.59, "DD-r²SCAN": 1.74, "HISS": 1.8, "r²SCAN": 1.2}, "phonon_energy_meV": {"HSE06": 43, "DD-r²SCAN": 45, "HISS": 45, "r²SCAN": 43}, "Huang_Rhys_factor": {"HSE06": 34.0, "DD-r²SCAN": 36.0, "HISS": 37.0, "r²SCAN": 25.0}}], "electron_capture": {"reaction": "Be_Ga–Hf_Ga(+1) + e⁻ → Be_Ga–Hf_Ga(0)", "centre": "attractive", "energy_released_eV": {"HSE06": 3.34, "DD-r²SCAN": 3.87, "HISS": 3.88, "r²SCAN": 2.94}, "Marcus's_barrier_eV": {"HSE06": 0.62, "DD-r²SCAN": 0.69, "HISS": 0.58, "r²SCAN": 1.03}, "emitted_light_eV": {"HSE06": 1.75, "DD-r²SCAN": 2.13, "HISS": 2.08, "r²SCAN": 1.74}, "its_width_at_0_K_eV": {"HSE06": 0.63, "DD-r²SCAN": 0.61, "HISS": 0.62, "r²SCAN": 0.61}, "absorbed_light_that_frees_the_carrier_eV": {"DD-r²SCAN": 5.52}, "doubts_on_the_cross_section": "An attractive centre often captures much faster through its hydrogen-like states.", "direct_multiphonon_cross_section_at_300_K_cm²": {"HSE06": 1.2e-21, "DD-r²SCAN": "under 1e-24", "HISS": 2e-24, "r²SCAN": 1.4e-21}, "in_HSE06": {"coupling_eV_per_u½Å": 0.0089, "coupling_taken_at": "Be_Ga–Hf_Ga(+1)", "Sommerfeld_factor_at_300_K": 7.7, "coefficient_at_300_K_cm³_per_s": 2.6e-14, "cross_section_cm²": {"150 K": 1.9e-22, "450 K": 8.6e-21}, "its_activation_energy_near_300_K_eV": 0.11}}, "hole_capture": {"reaction": "Be_Ga–Hf_Ga(0) + h⁺ → Be_Ga–Hf_Ga(+1)", "centre": "neutral", "energy_released_eV": {"HSE06": 0.87, "DD-r²SCAN": 1.67, "HISS": 1.51, "r²SCAN": 0.08}, "barrier_rests_on_an_extended_curve_in": "HSE06, DD-r²SCAN and r²SCAN", "barrier_on_the_curves_eV": {"HSE06": 0.05, "DD-r²SCAN": 0.0, "HISS": 0.02}, "Marcus's_barrier_eV": {"HSE06": 0.06, "DD-r²SCAN": 0.0, "HISS": 0.01, "r²SCAN": 0.2}, "absorbed_light_that_frees_the_carrier_eV": {"HSE06": 2.46, "DD-r²SCAN": 3.41, "HISS": 3.31, "r²SCAN": 1.28}, "doubts_on_the_cross_section": "A value over 1.1e-14 cm² passes what s-wave scattering allows at 300 K, so it only shows that the capture is very fast.", "direct_multiphonon_cross_section_at_300_K_cm²": {"HSE06": 1.3e-14, "DD-r²SCAN": 6.5e-14, "HISS": 3.6e-14, "r²SCAN": 1.5e-16}, "its_range_among_the_hybrids_in_decades": 0.7, "in_HSE06": {"coupling_eV_per_u½Å": 0.048, "coupling_taken_at": "Be_Ga–Hf_Ga(+1)", "Sommerfeld_factor_at_300_K": 1.0, "coefficient_at_300_K_cm³_per_s": 7.8e-08, "cross_section_cm²": {"150 K": 1.4e-14, "450 K": 1.3e-14}, "its_activation_energy_near_300_K_eV": 0.0}}, "agreement_between_methods": {"the_level_lies": {"in the gap's lower half": "HSE06, DD-r²SCAN, HISS and r²SCAN"}, "the_lower_barrier_on_the_curves_is": {"the hole's": "HSE06, DD-r²SCAN, HISS and r²SCAN"}, "the_electron's_capture_is": {"inverted": "HSE06, DD-r²SCAN, HISS and r²SCAN"}, "the_hole's_capture_is": {"not inverted": "HSE06, HISS and r²SCAN", "inverted": "DD-r²SCAN"}, "range_of_λ_among_the_hybrids_as_percent_of_its_mean": 23}, "atoms_in_HSE06": {"orbital_that_takes_the_carrier": "By Löwdin's projections at x = 0.5 and one k-point, which can make like atoms differ, it has 76% on O4 (mostly p), and 2% on the half of the atoms that is furthest from the defect.", "bonds_and_near_distances_that_change_most_Å_from_+1_to_0": ["O3–Be1 1.677 → 1.957", "O4–Be1 1.882 → 1.632", "O4–Ga1 2.104 → 1.914", "Ga2–O4 2.104 → 1.916", "Ga1–O11 2.022 → 2.189", "Ga2–O12 2.013 → 2.168"], "columns": "atom | place at x = 0, in Å from the defect's middle | move to x = 1, in Å | moments at x = 0 and 1, in μB | Bader charges likewise", "nearest_atoms": ["Be1 | 0.77 0.75 -1.24 | 0.05 -0.01 -0.32 | 0.01 0.00 | 1.76 1.76", "Hf1 | -0.77 -0.75 1.24 | 0.01 0.02 -0.04 | 0.00 0.00 | 2.78 2.77", "O2 | 1.60 -0.63 -1.15 | 0.01 -0.01 -0.03 | 0.02 0.00 | -1.44 -1.45", "O3 | -0.57 0.77 -0.23 | -0.05 0.01 -0.01 | 0.00 0.00 | -1.48 -1.42", "O4 | 0.32 0.74 -3.07 | -0.02 0.00 -0.04 | 0.86 0.00 | -0.82 -1.46", "O5 | -1.15 0.82 2.45 | 0.00 -0.01 -0.01 | 0.00 0.00 | -1.35 -1.36", "O6 | 1.22 -0.79 1.62 | 0.00 0.00 -0.01 | 0.00 0.00 | -1.36 -1.36", "O7 | -1.14 -2.36 2.44 | 0.01 0.01 -0.01 | 0.00 0.00 | -1.36 -1.36", "O8 | -2.77 -0.77 0.55 | -0.01 -0.03 0.01 | 0.00 0.00 | -1.38 -1.38", "O9 | -0.65 -2.32 -0.21 | 0.00 -0.01 0.00 | 0.00 0.00 | -1.37 -1.38", "Ga1 | 0.58 2.31 -4.44 | -0.03 -0.10 0.14 | 0.01 0.00 | 2.05 2.04", "Ga2 | 0.59 -0.83 -4.45 | -0.03 0.10 0.13 | 0.01 0.00 | 2.05 2.04", "O11 | 0.73 3.78 -5.82 | 0.00 0.01 0.02 | 0.00 0.00 | -1.35 -1.34", "O12 | 0.73 -2.30 -5.82 | -0.01 -0.01 0.02 | 0.00 0.00 | -1.35 -1.34"]}, "curves_in_HSE06": {"columns": "x | Q in u½Å | the cell's energy in eV above its own minimum, of Be_Ga–Hf_Ga(+1) | of Be_Ga–Hf_Ga(0). Brackets mark a point that the curve leaves out, as one charge's electrons are changing their state there or before it, and a dash one that wasn't obtained.", "points": ["-1.01 | -2.64 | 1.425 | 4.945", "-0.68 | -1.78 | 0.618 | 3.480", "-0.35 | -0.90 | 0.152 | 2.268", "0.00 | 0.00 | 0.000 | 1.294", "0.25 | 0.65 | 0.073 | 0.752", "0.50 | 1.31 | 0.283 | 0.348", "0.75 | 1.96 | 0.594 | 0.091", "1.00 | 2.61 | (0.873) | 0.000", "1.31 | 3.43 | (1.123) | 0.161", "1.60 | 4.17 | – | 0.625", "1.87 | 4.89 | – | 1.427", "2.15 | 5.61 | – | 2.631"]}, "host_crystal": {"primitive_cell_Å": ["0.0000 3.0398 0.0000", "-1.3888 0.0000 5.6410", "6.1283 -1.5199 0.0022"], "supercell_matrix": [[-2, -2, -1], [-4, 1, 0], [1, -1, -2]], "nearest_image_Å": 12.6, "means_over_directions_in_r²SCAN": {"optical_permittivity": 3.78, "static_permittivity": 11.0, "mean_longitudinal_optical_phonon_meV": 80}, "masses_of_one_band_and_valley_in_HSE06": {"electron": {"density_of_states": 0.27, "harmonic_mean": 0.27}, "hole": {"density_of_states": 3.7, "harmonic_mean": 3.6}}}, "notes_on_the_results": {"notes_with_values_in_HSE06_unless_they_name_another_method": ["This Be_Ga–Hf_Ga(0) lies 0.13 eV above the lowest that was found at that charge, and so is metastable. The level between the two charges' lowest states is at 0.74 eV from the valence band's edge.", "In DD-r²SCAN the carrier changes its orbital on the defect between the minima. The curves keep to one orbital, so barriers beyond that change are less sure."]}, "run_times": ["HSE06 relaxation and search for lower electronic states in our DFT code, 4 runs (170 atoms): 22 to 38 s each on one H100.", "HSE06 in our DFT code: both charges' relaxations, the points of both curves, and the searches for lower electronic states (170 atoms): 212 s on one H100.", "HSE06 relaxation of the perfect supercell, and band edges in the primitive cell, in our DFT code (170 atoms): 19 s on one H200.", "HSE06 electron–phonon couplings with the band edges in our DFT code (170 atoms): 173 s on one H100.", "DD-r²SCAN in our DFT code: both charges' relaxations, the points of both curves, and the searches for lower electronic states (170 atoms): 311 s on one H100.", "DD-r²SCAN relaxation of the perfect supercell, and band edges in the primitive cell, in our DFT code (170 atoms): 17 s on one H200.", "HISS in our DFT code: both charges' relaxations, the points of both curves, and the searches for lower electronic states (170 atoms): 342 s on one H100.", "HISS relaxation of the perfect supercell, and band edges in the primitive cell, in our DFT code (170 atoms): 51 s on one H200.", "r²SCAN in our DFT code: both charges' relaxations, the points of both curves, and the searches for lower electronic states (170 atoms): 1,034 s on 32 vCPUs (Intel Xeon 6975P-C).", "r²SCAN relaxation of the perfect supercell, and band edges in the primitive cell, in our DFT code (170 atoms): 20 s on 32 vCPUs (AMD EPYC)."]}